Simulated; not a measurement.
{"formula": "Ba2CaSe3", "space_group": "P-3m1", "property": "refractive index and optical absorption", "method": {"name": "r²SCAN+rVV10 by independent particles, moved to HSE06's gap, without excitons, local fields, phonons or spin–orbit coupling", "program": "dft", "known_error": "In our tests on 54 crystals with direct gaps over 1.2 eV, it missed the refractive index measured below the gap by 3% on average, while Abbe numbers were about a quarter too high, and absorption near the edge was often only half the measured."}, "notes": ["The onsets share the error of HSE06's gap. In our tests on 150 semiconductors to which it gave 1 to 4 eV, HSE06 missed the measured gap by 0.3 eV on average, and was up to about 1 eV too narrow in ionic ones.", "The remaining notes are on the crystal's structure and ground state.", "The gap in r²SCAN+rVV10 is typically 20 to 30% too narrow, by our tests."], "caution": "Some of these results are doubtful; see the notes after them.", "structure": {"cell": {"a": 4.502, "c": 11.091}, "sites": [["Ba", "2d", "1/3", "2/3", 0.322], ["Ca", "1a", 0, 0, 0], ["Se", "1b", 0, 0, 0.5], ["Se", "2d", "1/3", "2/3", 0.856]], "relaxed_in": "r²SCAN+rVV10", "starting_structure": "a calculated one from the Open Quantum Materials Database"}, "values": {"refractive_index_at_long_wavelengths": 2.22, "electronic_permittivity": 4.93, "refractive_index_at_589_nm": 2.35, "refractive_index_at_589_nm_by_polarisation": {"across c": 2.34, "along c": 2.36}, "birefringence_at_long_wavelengths": 0.011, "birefringence_at_589_nm": 0.017, "abbe_number": 12, "onset_of_direct_absorption_at_1_per_μm_eV": 3.18, "onset_above_band_gap_eV": 0.48, "onset_of_direct_absorption_at_10_per_μm_eV": 3.35, "direct_absorption_at_589_nm_per_μm": 0, "efficiency_of_an_ideal_solar_cell_0.5_μm_thick_by_direct_absorption_percent": 2.4}, "ground_state": {"method": "r²SCAN+rVV10", "program": "dft", "energy_above_hull_meV_per_atom": 37, "magnetic_order": "none"}, "notes_on_the_results": {"notes": ["Every transition is moved up by 0.54 eV, which makes the least direct gap 3.18 eV, as in HSE06. The band gap in HSE06 is 2.70 eV, and without phonons nothing is absorbed between the two.", "The transition across r²SCAN+rVV10's least direct gap, at M, is allowed: its Kane energy 2|p|²/m is 1.59 eV, as a mean over polarisations (0.76 across c and 3.3 along c). Another strong transition lies only 0.06 eV higher, and isn't counted.", "The polarisations' onsets lie close together: their spread, from where one reaches 1 per μm to where all do, is 0.02 eV.", "Up to 10 eV, the mean ε₂, smoothed, has a peak of 7.9 at 6.7 eV.", "Sunlight (AM1.5G) offers 4.0 mA/cm² above the band gap of 2.70 eV, of which a film 500 nm thick on a mirror, with no reflection at its front, absorbs 1.1 by direct transitions. With only the radiative loss of a perfect absorber with that gap, a film's efficiency would be 2.4%. With so indirect a gap a real film also absorbs with a phonon's help, as silicon does, and could be far more efficient.", "Spin–orbit coupling, which is left out, narrows the least direct gap by 0.13 eV, and may move the onsets by as much."]}, "run_times": {"this_property": ["HSE06 single point with band energies (6 atoms, 50 k-points, bands at 2 k-points): 15 s on 16 vCPUs (AMD EPYC).", "r²SCAN+rVV10 single point with independent-particle optics, 2 runs (6 atoms, 72 k-points): 15 s (1 k-point for the optics, 30 empty bands) and 3.3 min (50 empty bands) on 4 vCPUs (AMD EPYC).", "Together these used 18 vCPU-minutes."]}}